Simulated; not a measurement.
{"formula": "CaPdIn2", "space_group": "Cmcm", "property": "relaxed structure and formation energy", "method": {"name": "r²SCAN", "program": "dft", "known_error": "On alloys and other crystals with few anions or none in our tests, it missed measured formation enthalpies by 0.05 eV per atom and volumes by 1.5% on average."}, "notes": ["A learned potential took the relaxation's first steps, and DFT finished it. No distortion of lower symmetry was looked for, except any that an order of spins or orbitals brings, so the crystal may be unstable against one.", "The hull is built from a list of measured and predicted phases of these elements, in the same method. Most of those were relaxed by a learned potential and then loosely by DFT, which in a few left the potential's cell as it was.", "In our tests the cohesive energies of 22 transition metals missed by 0.4 eV per atom on average, and a compound carries its elements' errors in proportion.", "The states at the Fermi level are averaged over about 0.1 eV.", "Our list of phases has no other structure of this formula, so none was compared."], "values": {"formation_energy_eV_per_atom": -0.715, "energy_above_hull_meV_per_atom": 0, "cohesive_energy_eV_per_atom": 3.46, "band_gap_eV": 0.0, "states_at_fermi_level_per_eV_per_atom": 0.39, "unenhanced_sommerfeld_coefficient_mJ_per_K2_per_mol_of_atoms": 0.92, "density_g_per_cm3": 6.87, "volume_Å3_per_atom": 22.74, "magnetic_order": "none", "dimensions_of_bonding": 3, "is_polar": false, "nearest_neighbours_Å": {"Pd–In": 2.77, "Ca–Pd": 2.94}, "neighbours": {"Ca": "3 Pd (1 at 2.94 and 2 at 3.19 Å) and 10 In (4 at 3.36, 2 at 3.38 and 4 at 3.49 Å)", "Pd": "6 In (2 at 2.77 and 4 at 2.81 Å) and 3 Ca (1 at 2.94 and 2 at 3.19 Å)", "In": "3 Pd (1 at 2.77 and 2 at 2.81 Å), 4 In (1 at 3.07, 1 at 3.14 and 2 at 3.23 Å) and 5 Ca (2 at 3.36, 1 at 3.38 and 2 at 3.49 Å)"}, "lowest_mixture_of_other_formulas": [{"formula": "Ca2Pd4In5", "space_group": "P2_1/m", "share_of_atoms": 0.55, "formation_energy_eV_per_atom": -0.69, "structure_is_by_analogy": true}, {"formula": "CaIn2", "space_group": "P6_3/mmc", "share_of_atoms": 0.3, "formation_energy_eV_per_atom": -0.594, "structure_is_from": "the Materials Project"}, {"formula": "CaPdIn", "space_group": "Pnma", "share_of_atoms": 0.15, "formation_energy_eV_per_atom": -0.771, "structure_is_from": "the Materials Project"}], "energy_above_that_mixture_meV_per_atom": -42}, "structure": {"cell": {"a": 4.471, "b": 10.431, "c": 7.8}, "sites": [["Ca", "4c", 0, 0.0658, 0.25], ["Pd", "4c", 0, 0.7836, 0.25], ["In", "8f", 0, 0.3547, 0.0531]], "relaxed_in": "r²SCAN", "before_relaxation": {"source": "a calculated one from the Materials Project", "space_group": "Cmcm", "cell": {"a": 4.475, "b": 10.472, "c": 7.81}, "sites": [["Ca", "4c", 0, 0.0655, 0.25], ["Pd", "4c", 0, 0.7832, 0.25], ["In", "8f", 0, 0.3545, 0.0533]]}}, "notes_on_the_results": {"notes": ["The formation energy is relative to fcc Ca, fcc Pd (ferromagnetic in r²SCAN, unlike the real metal; the moments lower it by about 10 meV per atom) and tetragonal In.", "The relaxed crystal is itself among the listed phases, one from the Materials Project, and the Materials Project or the COD lists a sample in its space group.", "No moments survive from a start with parallel spins."]}, "run_times": {"relaxation_and_ground_state": ["r²SCAN single point, 4 runs (8 atoms): from 5 s (240 k-points, light settings) to 15 s (240 k-points, spin-polarised, light settings) on 4 vCPUs (AMD EPYC), summing to 41 s.", "r²SCAN relaxation, 2 runs (8 atoms, 5 steps): 12 s (240 k-points) and 22 s (540 k-points) on 16 vCPUs (AMD EPYC).", "r²SCAN single point with band energies (8 atoms, 240 k-points, bands at 244 k-points): 11 s on 16 vCPUs (AMD EPYC).", "Together these used 15 vCPU-minutes."]}}